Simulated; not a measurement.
{"formula": "Sc4Ta2C3S3", "space_group": "C2/c", "property": "plasma frequency and Fermi velocity", "method": {"name": "r²SCAN", "program": "The DFT code and BoltzTraP2 26.3.1", "known_error": "In our tests on 28 metals, its plasma frequencies missed the measured ones by 13% in the median and were mostly too high, most of all in the magnets Fe and FeSn, at 1.7 and 2.6 times the measured."}, "notes": ["BoltzTraP2 interpolated the bands from 448 irreducible k-points. The sums over the Fermi surface are at 300 K, without spin–orbit coupling. The plasma frequency is Drude's, unscreened. All electrons are taken to have one mean free path λ, which isn't calculated. Correlations that make electrons heavier are left out."], "structure": {"cell": {"a": 10.067, "b": 5.832, "c": 12.268, "beta": 105.96}, "sites": [["Sc", "8f", 0.1182, 0.0749, 0.1047], ["Sc", "8f", 0.2108, 0.0886, 0.3951], ["Ta", "8f", 0.0565, 0.413, 0.9085], ["C", "4c", 0.25, 0.25, 0], ["C", "8f", 0.0791, 0.2628, 0.4998], ["S", "4e", 0, 0.903, 0.25], ["S", "8f", 0.1606, 0.4233, 0.2496]], "relaxed_in": "r²SCAN", "starting_structure": "a calculated one from the Open Quantum Materials Database"}, "values": {"plasma_frequency_eV": 3.29, "rms_fermi_velocity_1e5_m_per_s": 3.95, "resistivity_times_mean_free_path_1e-16_ohm_m2": 19.2, "lowest_plasma_frequency_eV": 1.28, "highest_plasma_frequency_eV": 3.97, "resistivity_times_mean_free_path_along_best_axis_1e-16_ohm_m2": 13.6, "resistivity_times_mean_free_path_along_worst_axis_1e-16_ohm_m2": 90.4}, "ground_state": {"method": "r²SCAN", "program": "dft", "energy_above_hull_meV_per_atom": 92, "magnetic_order": "none"}, "notes_on_the_results": {"notes": ["The plasma frequency is 3.97 eV along a, 3.89 along b and 1.28 normal to the ab plane, with a root mean square of 3.29. On their own k-mesh, these sums have 0.38 states per eV and atom at the Fermi level.", "The resistivity times λ is 13.6 × 10⁻¹⁶ Ω m² along a, 14.0 along b and 90.4 normal to the ab plane, with a harmonic mean of 19.2."]}, "run_times": {"this_property": ["r²SCAN single point with band energies, 5 runs (24 atoms, 144 k-points): from 11 s (bands at 72 k-points) to 79 s (bands at 320 k-points) on 16 vCPUs, summing to 2.7 min.", "BoltzTraP2, band interpolation and Boltzmann transport, 3 runs (24 atoms): from 3 s (6 bands, 72 irreducible k-points) to 4 s (7 bands, 448 irreducible k-points) on 4 vCPUs (Intel Xeon), summing to 10 s.", "Together these used 44 vCPU-minutes."]}}